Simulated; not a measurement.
{"formula": "K2PbZrTe4", "space_group": "P2/m", "property": "effective masses", "method": {"name": "r²SCAN+rVV10 without spin–orbit coupling or phonons, as the bare bands' conductivity masses, averaged over each edge's carriers at 300 K", "program": "The DFT code and BoltzTraP2 26.3.1", "known_error": "In our tests against HSE06 with spin–orbit coupling, r²SCAN's mean masses were 8% off for the electrons of 12 semiconductors and 13% off for the holes of nine, which were mostly too light."}, "notes": ["A carrier's mass is the harmonic mean over directions.", "The distance to the next band is the least at one k-point, among the states within 0.1 eV of the edge.", "Spin–orbit coupling on its heavy atoms can change the masses markedly.", "Coordinates of k are in the reciprocal axes of the conventional cell.", "The remaining notes are on the crystal's structure and ground state.", "Without spin–orbit coupling, the gap in r²SCAN+rVV10 of a compound of Pb, Bi or Po can be far wider than the real one, as it is in PbTe and Bi₂Te₃.", "With spin–orbit coupling a gap in r²SCAN+rVV10 is usually too narrow, so it needn't be nearer the real one than the gap without."], "values": {"electron_mass_mₑ": 0.56, "electron_masses_by_direction_mₑ": {"along b": 0.22, "along [101]": 1.4, "at 5° from [10−1]": 25}, "electron_density_of_states_mass_mₑ": 1.4, "effective_density_of_conduction_states_at_300_K_per_cm3": 4.1e+19, "conduction_bottom_at": "Γ", "distance_to_the_next_conduction_band_eV": 0.81, "hole_mass_mₑ": 0.44, "hole_masses_by_direction_mₑ": {"at 4° from a": 0.26, "along b": 0.41, "at 4° from the normal to the ab plane": 2.3}, "hole_density_of_states_mass_mₑ": 0.55, "effective_density_of_valence_states_at_300_K_per_cm3": 1e+19, "valence_top_at": "zone-boundary point k = (0.5, 0, 0)", "distance_to_the_next_valence_band_eV": 0.25}, "structure": {"cell": {"a": 7.883, "b": 4.39, "c": 8.37, "beta": 106.66}, "sites": [["K", "1a", 0, 0, 0], ["K", "1e", 0.5, 0.5, 0], ["Pb", "1f", 0, 0.5, 0.5], ["Zr", "1g", 0.5, 0, 0.5], ["Te", "2m", 0.264, 0, 0.711], ["Te", "2n", 0.2858, 0.5, 0.2976]], "relaxed_in": "r²SCAN+rVV10", "starting_structure": "a calculated one from the Alexandria database"}, "ground_state": {"method": "r²SCAN+rVV10", "program": "dft", "energy_above_hull_meV_per_atom": 0, "magnetic_order": "none"}, "run_times": {"this_property": ["r²SCAN+rVV10 single point with band energies, 6 runs (8 atoms, 80 k-points): from 8 s (bands at 48 k-points) to 25 s (bands at 320 k-points) on 16 vCPUs, summing to 74 s.", "BoltzTraP2, band interpolation and Boltzmann transport (8 atoms, 3 bands, 596 irreducible k-points): 24 s on 4 vCPUs (AMD EPYC).", "Together these used 21 vCPU-minutes."]}}